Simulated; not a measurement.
{"formula": "C8H20N6NiS2", "space_group": "P-1", "property": "spin–orbit splittings at the band edges", "method": {"name": "r²SCAN with spin–orbit coupling", "program": "dft", "known_error": "In our tests on 11 semiconductors with no atom heavier than tellurium, r²SCAN's split-off energies were typically 5% under the measured ones (in Carrier and Wei, arXiv:cond-mat/0403409), while its gaps are usually too narrow, and its spin splittings have had only one test against measurement (Sakano et al., arXiv:1205.3005)."}, "notes": ["The bands, and so the gap, were made self-consistent with spin–orbit coupling, with no atom moved.", "The crystal has an inversion, which with time reversal keeps every level twofold, so no band's spins are split.", "Coordinates of k are in the reciprocal axes of the conventional cell."], "caution": "The crystal's structure or ground state is in some doubt; see the notes after the results.", "structure": {"cell": {"a": 5.578, "b": 7.397, "c": 7.882, "alpha": 90.24, "beta": 93.1, "gamma": 95.39}, "sites": [["Ni", "1a", 0, 0, 0], ["C", "2i", 0.1161, 0.1432, 0.684], ["C", "2i", 0.1691, 0.6922, 0.1713], ["C", "2i", 0.3266, 0.6171, 0.6731], ["C", "2i", 0.3606, 0.1275, 0.273], ["N", "2i", 0.0944, 0.8749, 0.2077], ["N", "2i", 0.2914, 0.9619, 0.3159], ["N", "2i", 0.4823, 0.7716, 0.6193], ["H", "2i", 0.0182, 0.6067, 0.112], ["H", "2i", 0.0664, 0.2119, 0.5665], ["H", "2i", 0.1643, 0.0084, 0.6533], ["H", "2i", 0.1618, 0.657, 0.7271], ["H", "2i", 0.2271, 0.6312, 0.2909], ["H", "2i", 0.2683, 0.2194, 0.7517], ["H", "2i", 0.2771, 0.5268, 0.5642], ["H", "2i", 0.3181, 0.7059, 0.087], ["H", "2i", 0.4206, 0.8394, 0.5144], ["H", "2i", 0.4223, 0.5411, 0.769], ["S", "2i", 0.2489, 0.225, 0.0879]], "relaxed_in": "r²SCAN+rVV10", "starting_structure": "a measured one from the Crystallography Open Database"}, "values": {"r²SCAN_gap_without_the_coupling_eV": 1.74, "r²SCAN_gap_with_the_coupling_eV": 1.73, "valence_top_at": "near k = (0.04, 0.46, −0.25)", "conduction_bottom_at": "near k = (−0.23, 0.12, 0.21)", "valence_spin_splitting_meV": 0, "valence_spin_splitting_coefficient_α_eV_Å": 0, "conduction_spin_splitting_meV": 0, "conduction_spin_splitting_coefficient_α_eV_Å": 0}, "ground_state": {"method": "r²SCAN+rVV10", "program": "dft", "energy_above_hull_meV_per_atom": 200, "magnetic_order": "none"}, "notes_on_the_results": {"notes": ["Without the coupling, neither edge is a threefold level that lies clear of the other bands, so no split-off energy is given.", "The remaining notes are on the crystal's structure and ground state.", "Its volume ends 6% smaller than in the measured structure from which it began. The calculation leaves out thermal and zero-point expansion.", "In our tests on crystals of molecules, so narrow a gap in r²SCAN+rVV10 was typically 40 to 50% narrower than HSE06's."]}, "run_times": {"this_property": ["r²SCAN single point, 2 runs (37 atoms): 7 s (36 k-points) and 12 s (126 k-points) on 16 vCPUs (AMD EPYC).", "r²SCAN single point with band energies, 2 runs (37 atoms, 36 k-points): 9 s (bands at 53 k-points) and 13 s (bands at 125 k-points) on 16 vCPUs (AMD EPYC).", "r²SCAN+SOC single point with band energies (37 atoms, 36 k-points, with a search for the band edges over many further k-points): 18 s on 16 vCPUs (AMD EPYC).", "Together these used 16 vCPU-minutes."]}}